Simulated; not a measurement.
{"formula": "La2MgO4", "space_group": "I4/mmm", "property": "surface energy and band edges", "of": {"face": "(1 0 1)", "termination": "half a plane of MgO, with O at 0.66 Å beneath it as cut"}, "method": {"name": "r²SCAN on a slab, with HSE06 for the band edges that are marked so", "program": "dft", "known_error": "In our tests on ten faces, ionisation energies were on average 0.4 eV off in HSE06 and 0.8 in r²SCAN, and up to 1.1 and 1.7 too low (MgO), and seven faces' affinities 0.3 and 0.4 eV off on average, and up to 0.9 and 1.2; the surface energy is untested."}, "notes": ["The cut leaves half of one plane on each side, and a face that ends in a whole plane can have very different values.", "The cut breaks 23.5 La–O (2.60 to 2.80 Å) and 7.8 Mg–O (1.95 to 2.22 Å) bonds per nm², for the two new faces together.", "The slab is bare and stoichiometric. A learned potential (PET-OMat) chose its cut and starting positions, from which r²SCAN relaxed it, with its middle held. A reconstruction may have been missed.", "The remaining notes are on the crystal's structure and ground state.", "The gap in r²SCAN is typically 20 to 30% too narrow, by our tests."], "caution": "The crystal's structure or ground state is in some doubt; see the notes after the results.", "structure": {"cell": {"a": 3.892, "c": 12.539}, "sites": [["La", "4e", 0, 0, 0.363], ["Mg", "2a", 0, 0, 0], ["O", "4c", 0, 0.5, 0], ["O", "4e", 0, 0, 0.1773]], "relaxed_in": "r²SCAN", "starting_structure": "a calculated one from the Alexandria database", "slab": {"atoms": 84, "thickness_A": 22.3, "surface_cell": {"a": 3.89, "b": 13.13, "gamma": 90.0}}}, "values": {"surface_energy_J_per_m2": 0.95, "ionisation_energy_eV": 5.06, "electron_affinity_eV": 2.19, "ionisation_energy_hse06_eV": 5.7, "electron_affinity_hse06_eV": 1.88, "gap_at_face_eV": 2.87, "tensile_surface_stress_averaged_over_directions_N_per_m": 0.5, "outer_atoms_move_out_from_slab_middle_A": {"Mg": -0.05, "O": 0.09}}, "ground_state": {"method": "r²SCAN", "program": "dft", "energy_above_hull_meV_per_atom": 42, "magnetic_order": "none"}, "notes_on_the_results": {"notes": ["Another cut of this face gives 0.94 J/m², as the mean of its two sides.", "The remaining notes are on the crystal's structure and ground state.", "Another structure of this formula, one from the Materials Project in space group Cmce, lies 7 meV per atom below the crystal."]}, "run_times": {"this_property": ["The learned potential PET-OMat, first guess at the structure, which DFT may not use (7 atoms): 10 s on 4 vCPUs (AMD EPYC).", "The learned potential PET-OMat, screening and relaxations of candidate slabs, 3 runs (at most 128 atoms): from 87 s (1 face) to 8.9 min (13 faces) on 16 vCPUs (AMD EPYC), summing to 12 min.", "r²SCAN single point, 8 runs (cell with vacuum): from 13 s (56 atoms, 4 k-points) to 50 s (84 atoms, 12 k-points) on 16 vCPUs (AMD EPYC), summing to 3.5 min.", "r²SCAN single point, 9 runs: from 7 s (7 atoms, 144 k-points) to 38 s (28 atoms, 18 k-points, cell with vacuum) on 4 vCPUs (AMD EPYC), summing to 3.0 min.", "r²SCAN relaxation in a fixed cell, 8 runs (cell with vacuum): from 14 s (28 atoms, 25 k-points, 2 steps) to 76 s (84 atoms, 6 k-points, 9 steps) on 16 vCPUs (AMD EPYC), summing to 4.9 min.", "r²SCAN single point with band energies, 4 runs (cell with vacuum): from 34 s (28 atoms, 36 k-points, bands at 34 k-points) to 1.8 min (84 atoms, 12 k-points, bands at 21 k-points) on 16 vCPUs (AMD EPYC), summing to 4.9 min.", "r²SCAN single point with band energies, 2 runs (7 atoms, bands at 1 k-point): 6 s (147 k-points) and 6 s (72 k-points) on 4 vCPUs (AMD EPYC).", "HSE06 single point with band energies (7 atoms, 147 k-points, bands at 3 k-points): 11 s on 16 vCPUs (AMD EPYC).", "HSE06 single point, 4 runs (cell with vacuum): from 35 s (21 atoms, 16 k-points) to 91 s (56 atoms, 4 k-points) on 16 vCPUs (AMD EPYC), summing to 4.0 min.", "Together these used 8.2 vCPU-hours.", "These runs were for 4 cuts of its faces together."]}}